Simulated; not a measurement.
{"formula": "Ra3PoSe2", "space_group": "P-3m1", "property": "electric field gradients and quadrupole couplings", "method": {"name": "r²SCAN+rVV10", "program": "dft", "known_error": "In our tests on 74 crystals, 83 quadrupole couplings of various elements lay typically 10% from the measured ones, and within 25% four times in five, though small ones can be far off."}, "notes": ["The gradients are for atoms at rest. Vzz is the tensor's principal value of largest size. A site's number counts its element's sites in the structure's order.", "Spin–orbit coupling is left out, which can move the gradients at and beside Po. In our tests it moved some heavy elements' by next to nothing, and Bi's in Bi₂Se₃ by over half.", "The remaining notes are on the crystal's structure and ground state.", "Nearly all the compounds of Po and Ra from which the hull is built are copies of like elements' compounds, so a missing competing phase is likelier than usual.", "Without spin–orbit coupling, the gap in r²SCAN+rVV10 of a compound of Pb, Bi or Po can be far wider than the real one, as it is in PbTe and Bi₂Te₃.", "With spin–orbit coupling a gap in r²SCAN+rVV10 is usually too narrow, so it needn't be nearer the real one than the gap without."], "values": {"sites": {"Ra1": {"Vzz_1e21_V_per_m2": 4.76, "asymmetry": 0.0}, "Ra2": {"Vzz_1e21_V_per_m2": -0.91, "asymmetry": 0.0}, "Po": {"Vzz_1e21_V_per_m2": 9.79, "asymmetry": 0.0, "Vzz_axis": "along c"}, "Se": {"Vzz_1e21_V_per_m2": -1.07, "asymmetry": 0.0}}}, "structure": {"cell": {"a": 4.929, "c": 12.126}, "sites": [["Ra", "1a", 0, 0, 0], ["Ra", "2d", "1/3", "2/3", 0.3157], ["Po", "1b", 0, 0, 0.5], ["Se", "2d", "1/3", "2/3", 0.842]], "relaxed_in": "r²SCAN+rVV10", "starting_structure": "a guess, made by putting other elements into another crystal's structure, with its cell estimated from like compounds, by learned potentials and a fit to DFT's volumes"}, "ground_state": {"method": "r²SCAN+rVV10", "program": "dft", "energy_above_hull_meV_per_atom": 17, "magnetic_order": "none"}, "notes_on_the_results": {"notes": ["By Löwdin's projections, Po's p orbital along the axis of Vzz holds 1.52 electrons, and the two across it 1.55 each on average. These counts move charge from anions to cations, so they compare only between sites with like neighbours, and to about 0.03 electron. In our tests an imbalance of under 0.2 electron followed the gradient poorly.", "We haven't compared a gradient at Ra1, Ra2 and Po with measurement, so the known error doesn't cover it."]}, "run_times": {"this_property": ["r²SCAN+rVV10 single point with electric field gradients (6 atoms, 144 k-points): 32 s on 4 vCPUs (Intel Xeon).", "r²SCAN+rVV10 single point (6 atoms, 144 k-points): 33 s on 4 vCPUs (Intel Xeon).", "Together these used 4.3 vCPU-minutes."]}}